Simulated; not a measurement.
{"fragment": "HCO", "formula": "CHO", "face": "HfSi(210)", "about": "Part of a network of reactions for the thermal atomic layer deposition of HfSi on itself. The slab was cut from the crystal at rev-vdW-DF2's lattice (a = 6.878, b = 3.778, c = 5.234 Å), and is 6.0 Å thick, with its lowest 42% of atoms held and Si outermost. In rev-vdW-DF2 it had the lowest surface energy of 39 endings of 9 low-index faces that aren't polar, each in its smallest cell, at chemical potentials midway between those of the film's equilibria with its two neighbouring solids. In rev-vdW-DF2's tests of this slab with Cl, CO and an adatom, a finer k-mesh than the energies' moved an energy of adsorption by up to 0.004 eV (0.2%), a wider cell (where the site was the same) by 0.009 eV (0.5%), and more held layers by 0.07 eV (4.1%), where the percentages are of those energies' mean size.", "method": "Plane-wave PAW DFT. rev-vdW-DF2 made the structures and vibrations, from starts that learned potentials proposed, and r²SCAN+rVV10, optB88-vdW and RPBE are single points on those structures. optB88-vdW is close kin to rev-vdW-DF2, so their agreement shows little, and RPBE has no dispersion, so it binds large fragments too weakly. A star marks what is adsorbed. Each fragment is alone in its cell on a clean face, where a film that grows is crowded and rough. Energies are electronic, with no zero-point energy unless they say so. The slab is Hf24Si24, with its lowest 20 atoms held, in a cell of 1.07 nm² by 22.5 Å, with a dipole correction. Its k-mesh is 2×2 shifted for structures and 3×3 for energies, which are extrapolated from a Gaussian smearing of 0.2 eV. Each energy had a search for lower electronic states. rev-vdW-DF2's also tested for a magnet, and the other methods have spin only where it found one. Free molecules and solids were relaxed in rev-vdW-DF2 too, in cells and meshes of their own, and each method has one cutoff for them and the slab. Atoms count as bonded within 1.22 times the sum of their covalent radii plus 0.1 Å, and hollows of different stacking aren't told apart. Wavenumbers are with the slab held still, so by the reduced mass the stretch of a bond to one of its atoms is too low, by up to about half where that atom is much the lighter.", "search": "The learned potential PET-MAD relaxed 40 starts, which were made by docking it at random sites. It then tried 16 changes to the lowest. Another learned potential relaxed 96 more starts. DFT relaxed 5 of the proposed structures.", "known_errors": ["Against 9 binding energies of H, O and small molecules on Ru, Rh and Ir, derived from measurements, the mean absolute error was 0.33 eV (29% of the mean size) in rev-vdW-DF2, 0.49 (43%) in r²SCAN+rVV10, 0.33 (29%) in optB88-vdW and 0.29 (25%) in RPBE. In rev-vdW-DF2, all of them were too strong. RPBE's error is mostly that of NH₃ and two alkanes, which it binds too weakly or not at all. In rev-vdW-DF2, 7 differences between them of over 0.2 eV (0.61 on average) were 25% off, and 100% had the right sign. So rev-vdW-DF2 missed our pass mark (0.2 eV and 25%, with differences under 50% off and 85% right in sign). Trends between faces are barely tested. No measured case had a halogen, a precursor or a large ligand, or was on Mo or a compound.", "A random 75 early fragments were searched again, about three times as hard and from another seed. In rev-vdW-DF2 that found a state over 0.1 eV lower (3% of a mean formation energy) in 6 of them, by at most 0.8 eV. The larger ones among them had had about 50 to 65 starts on PET-MAD, where later ones have 112."], "first_starts_that_became_something_else_on_PET-MAD": {"CO* + H*": 5}, "formation_energy_eV": {"reaction": "CH4(g) + H2O(g) → HCO* + 2.5 H2(g)", "rev-vdW-DF2": 0.88, "r²SCAN+rVV10": 1.05, "optB88-vdW": 0.81, "RPBE": 1.58, "range": "0.77 eV, 71% of their mean size (0.24 eV without RPBE)", "signs": "agree"}, "in_rev-vdW-DF2": {"bonded": "C to 2 Hf and 1 Si; O to 1 Hf", "bonds_to_the_slab_Å": {"C1–Si(s)": [1.91], "C1–Hf(s)": [2.32, 2.41], "O3–Hf(s)": [2.03]}, "own_bonds_Å": {"C1–H2": 1.12, "C1–O3": 1.38}, "bader_charge_e": -1.54, "bader_charges_e": {"C1": -0.52, "H2": 0.02, "O3": -1.04}, "work_function_eV": {"clean": 4.4, "with_it": 4.68}, "d_band_centre_of_the_bonded_atoms_when_clean_eV": 1.42, "largest_move_of_a_slab_atom_Å": 0.22, "wavenumbers_cm-1": "170 277 348 430 522 634 1023 1153 2719", "poses_and_their_eV_above_it_on_the_structures_mesh": [["C to 2 Hf and 1 Si; O to 1 Hf", 0.0], ["C to 1 Hf and 1 Si; O to 2 Hf", 0.17], ["C to 2 Hf and 1 Si; O to 1 Hf", 0.18], ["C to 2 Hf and 1 Si; O to 2 Hf", 0.39], ["C to 2 Hf; H to 1 Hf; O to 1 Hf", 0.63]], "structure_Å": "C1 0.00 0.00 0.99; H2 0.75 -0.69 1.47; O3 -1.22 0.05 1.62; Hf(s) 1.02 -1.21 -0.83; Hf(s) -1.94 0.09 -0.28; Si(s) 0.44 1.61 0.06"}, "run_times": ["a search for a fragment's poses with the learned potential PET-MAD (51 atoms): 118 s on 16 vCPUs (AMD EPYC).", "relaxations with a learned potential, and not DFT (51 atoms): 13 s on one shared H100.", "rev-vdW-DF2 relaxation of a slab, 6 runs (48 to 51 atoms): 40 to 108 s each on 16 vCPUs (AMD EPYC, Intel Xeon).", "rev-vdW-DF2 single point on a slab, with a search for lower electronic states, 3 runs (48 to 51 atoms): 25 to 553 s each on 16 vCPUs (Intel Xeon).", "r²SCAN+rVV10 single point on a slab, with a search for lower electronic states, 2 runs (48 to 51 atoms): 90 to 264 s each on 16 vCPUs (AMD EPYC, Intel Xeon).", "optB88-vdW single point on a slab, with a search for lower electronic states, 2 runs (48 to 51 atoms): 50 to 160 s each on 16 vCPUs (AMD EPYC, Intel Xeon).", "RPBE single point on a slab, with a search for lower electronic states, 2 runs (48 to 51 atoms): 24 to 49 s each on 16 vCPUs (AMD EPYC, Intel Xeon).", "rev-vdW-DF2 force constants of an adsorbate by finite differences in the DFT code (51 atoms): 332 s on 16 vCPUs (Intel Xeon)."]}